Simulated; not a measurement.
{"formula": "Pt4CuSn", "space_group": "C2/m", "property": "Bader charges", "method": {"name": "r²SCAN, with Bader's analysis of the density", "program": "our DFT code", "known_error": "In our tests on over 100 crystals, our DFT code's and VASP's mean charges of an element differed by 0.01 e in the median, and by about 0.3 e at most, in perchlorates, where our DFT code's match a calculation with all the electrons."}, "notes": ["A Bader charge is not an oxidation state: in a salt it's usually smaller, and in an alloy it also counts how the atoms share the space.", "Our own script averages the atoms' charges, and gives any maximum of the density on a bond between two like atoms of a non-metal or metalloid to those atoms.", "Electrons between the atoms, as in an electride, count as an atom's unless the density has a maximum there.", "The values leave out spin–orbit coupling."], "structure": {"cell": {"a": 4.478, "b": 9.629, "c": 4.436, "beta": 102.16}, "sites": [["Pt", "4g", 0, 0.3383, 0], ["Pt", "4h", 0, 0.1567, 0.5], ["Cu", "2a", 0, 0, 0], ["Sn", "2d", 0, 0.5, 0.5]], "relaxed_in": "r²SCAN", "starting_structure": "a calculated one from the Alexandria database"}, "values": {"mean_charges_e": {"Pt": -0.39, "Cu": 0.39, "Sn": 1.18}, "mean_basin_volumes_Å3": {"Pt": 17.4, "Cu": 10.6, "Sn": 13.2}}, "ground_state": {"method": "r²SCAN", "program": "our DFT code", "energy_above_hull_meV_per_atom": 90, "magnetic_order": "none"}, "run_times": {"this_property": ["Our DFT code, r²SCAN single point with Bader charges (6 atoms, 972 k-points): 46 s on 4 vCPUs (Intel Xeon)."]}}